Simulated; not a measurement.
{"formula": "MnFe2(PO4)3", "space_group": "C2/c", "property": "electric field gradients and quadrupole couplings", "method": {"name": "r²SCAN+U (U = 1.7 eV on Mn and 2.5 eV on Fe)", "program": "dft", "known_error": "In our tests on 74 crystals, none a known magnet or with a U, 83 quadrupole couplings lay typically 10% from the measured ones, but small ones can be far off, and in four salts with nearly degenerate d orbitals Fe's Mössbauer splittings were mostly 1.6 to 3 times too large."}, "notes": ["The gradients are for atoms at rest. Vzz is the tensor's principal value of largest size. A coupling is the size of eQVzz/h, for the isotope's tabulated quadrupole moment Q (Stone, IAEA, INDC(NDS)-0833, 2021). A site's number counts its element's sites in the structure's order.", "The remaining notes are on the crystal's structure and ground state.", "In our tests on oxides, the gap in r²SCAN with a U missed measured ones by 0.5 eV on average, and was about as often too wide as too narrow.", "r²SCAN+U can choose the wrong magnetic order, or give one to a crystal that really has none.", "With a U, an order of the d orbitals can distort a crystal far more than it really does."], "caution": "Some of these results are doubtful; see the notes after them.", "values": {"sites": {"Mn": {"Vzz_1e21_V_per_m2": 3.59, "asymmetry": 0.83, "isotope": "55Mn", "quadrupole_coupling_size_MHz": 28.6, "highest_NQR_line_MHz": 7.78}, "Fe": {"Vzz_1e21_V_per_m2": 4.84, "asymmetry": 0.7}, "P1": {"Vzz_1e21_V_per_m2": 1.88, "asymmetry": 0.59}, "P2": {"Vzz_1e21_V_per_m2": 2.63, "asymmetry": 0.56}, "O1": {"Vzz_1e21_V_per_m2": 10.5, "asymmetry": 0.11, "isotope": "17O", "quadrupole_coupling_size_MHz": 6.52, "highest_NQR_line_MHz": 1.95}, "O2": {"Vzz_1e21_V_per_m2": 10.2, "asymmetry": 0.16, "isotope": "17O", "quadrupole_coupling_size_MHz": 6.33, "highest_NQR_line_MHz": 1.89}, "O3": {"Vzz_1e21_V_per_m2": 10.8, "asymmetry": 0.79, "isotope": "17O", "quadrupole_coupling_size_MHz": 6.67, "highest_NQR_line_MHz": 1.83}, "O4": {"Vzz_1e21_V_per_m2": 10.5, "asymmetry": 0.9, "isotope": "17O", "quadrupole_coupling_size_MHz": 6.5, "highest_NQR_line_MHz": 1.75}, "O5": {"Vzz_1e21_V_per_m2": 9.75, "asymmetry": 0.33, "isotope": "17O", "quadrupole_coupling_size_MHz": 6.04, "highest_NQR_line_MHz": 1.77}, "O6": {"Vzz_1e21_V_per_m2": 9.64, "asymmetry": 0.68, "isotope": "17O", "quadrupole_coupling_size_MHz": 5.97, "highest_NQR_line_MHz": 1.67}}}, "structure": {"cell": {"a": 14.056, "b": 8.585, "c": 8.668, "beta": 124.9}, "sites": [["Mn", "4c", 0.25, 0.25, 0], ["Fe", "8f", 0.1108, 0.2483, 0.1615], ["P", "4e", 0, 0.5459, 0.25], ["P", "8f", 0.1525, 0.092, 0.5342], ["O", "8f", 0.0287, 0.1318, 0.4609], ["O", "8f", 0.0568, 0.4477, 0.1793], ["O", "8f", 0.0965, 0.3467, 0.9091], ["O", "8f", 0.1762, 0.0892, 0.0602], ["O", "8f", 0.1809, 0.1375, 0.3961], ["O", "8f", 0.2299, 0.1651, 0.7311]], "relaxed_in": "r²SCAN+U (U = 1.7 eV on Mn and 2.5 eV on Fe)", "starting_structure": "a calculated one from the Alexandria database"}, "ground_state": {"method": "r²SCAN+U", "program": "dft", "energy_above_hull_meV_per_atom": 50, "magnetic_order": "ferrimagnetic", "kind_of_order_is_decided_in_this_method": false}, "notes_on_the_results": {"notes": ["By Löwdin's projections, Mn's d orbitals hold 4.92 electrons, and dxy + dx²−y² − (dxz + dyz)/2 − dz² is +0.21, with z along the axis of Vzz. These counts move charge from anions to cations, so they compare only between sites with like neighbours, and to about 0.03 electron. A positive imbalance makes Vzz more positive, but uneven p orbitals, which aren't counted, often outweigh it.", "The gradients are those of the magnetic state, whose order, uneven filling of the orbitals or slight distortion can give a site a gradient or an asymmetry that the structure's symmetry forbids. Where it makes a site's atoms differ, the largest is given. Vzz runs from +1.82 to +1.88 at P1. An NQR line leaves out the hyperfine field of that order, which would split it.", "Where the asymmetry is near 1, Vzz's sign and axis say little.", "The remaining notes are on the crystal's structure and ground state.", "The crystal's relaxation began in space group R-3c with 36 atoms in the primitive cell, and didn't keep that symmetry.", "The magnetic order is undecided, since the states that were compared may fill their orbitals differently.", "Against the structure on which the magnetic orders were first compared, the lowest one's relaxation strains the crystal by up to 4.6% and shifts atoms by up to 0.35 Å.", "The electrons with a U may settle in several states, and this is the lowest that a search found in this cell."]}, "run_times": {"this_property": ["r²SCAN+U single point with electric field gradients (72 atoms, 54 k-points, spin-polarised): 16 min on 16 vCPUs (AMD EPYC).", "r²SCAN+U single point (72 atoms, 54 k-points, spin-polarised): 18 min on 16 vCPUs (Intel Xeon).", "Together these used 8.9 vCPU-hours."]}}